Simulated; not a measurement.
{"formula": "Ag2AlBO4", "space_group": "I-4", "property": "surface energy and band edges", "of": {"face": "(1 2 3)", "terminations": ["O, with Ag (out of AgO) at 0.93 Å and Ag at 1.34 Å beneath it as cut", "O (out of AgO), with O at 0.16 Å, BO at 0.32 Å, Al at 0.74 Å and Ag at 1.15 Å beneath it as cut"]}, "method": {"name": "r²SCAN on a slab, with HSE06 for the band edges that are marked so", "program": "dft", "known_error": "In our tests on ten faces, ionisation energies were on average 0.4 eV off in HSE06 and 0.8 in r²SCAN, and up to 1.1 and 1.7 too low (MgO), and seven faces' affinities 0.3 and 0.4 eV off on average, and up to 0.9 and 1.2; the surface energy is untested."}, "notes": ["The band edges are the crystal's own, and leave out the face's states in the gap, which either side may hold.", "The cut isn't flat, but goes round some atoms.", "The cut breaks 13.1 Ag–O (2.38 to 2.45 Å) and 5.6 B–O (1.48 Å) bonds per nm², besides 5.6 Ag–Ag (3.05 Å) contacts, for the two new faces together.", "The slab's two sides differ, so its energy and stress are their means, and any pair of numbers is in the order of the terminations.", "The slab is bare and stoichiometric. A learned potential (PET-OMat) chose its cut and starting positions, from which r²SCAN relaxed it, with its middle held. A reconstruction may have been missed.", "The remaining notes are on the crystal's structure and ground state.", "r²SCAN puts Cu's and Ag's filled d levels too high, so such a compound's gap is typically 0.8 to 1.5 eV too narrow, and can close."], "caution": "Some of these results are doubtful; see the notes after them.", "structure": {"cell": {"a": 4.837, "c": 7.427}, "sites": [["Ag", "2a", 0, 0, 0], ["Ag", "2c", 0, 0.5, 0.25], ["Al", "2b", 0, 0, 0.5], ["B", "2d", 0, 0.5, 0.75], ["O", "8g", 0.1141, 0.2762, 0.6354]], "relaxed_in": "r²SCAN", "starting_structure": "a calculated one from the Alexandria database", "slab": {"atoms": 88, "thickness_A": 17.9, "surface_cell": {"a": 5.05, "b": 10.82, "gamma": 102.4}}}, "values": {"mean_surface_energy_J_per_m2": 0.73, "ionisation_energy_eV": [5.25, 6.52], "electron_affinity_eV": [3.92, 5.19], "ionisation_energy_hse06_eV": [5.91, 7.38], "electron_affinity_hse06_eV": [3.43, 4.9], "filled_surface_states_above_valence_top_eV": 0.29, "mean_tensile_surface_stress_averaged_over_directions_N_per_m": 0.9, "outer_atoms_move_out_from_slab_middle_A": [{"O": 0.04}, {"O": -0.05}]}, "ground_state": {"method": "r²SCAN", "program": "dft", "energy_above_hull_meV_per_atom": 71, "magnetic_order": "none"}, "notes_on_the_results": {"notes": ["Relaxing moves Ag atoms by up to 3.2 Å, so the values are of a face that has rearranged, and may no longer end as it was cut.", "The surface stress isn't converged with thickness: a thinner slab gives 1.2 N/m."]}, "run_times": {"this_property": ["The learned potential PET-OMat, first guess at the structure, which DFT may not use (8 atoms): 8 s on 4 vCPUs (Intel Xeon).", "The learned potential PET-OMat, screening and relaxations of candidate slabs, 4 runs (at most 128 atoms): from 3.0 min (1 face) to 11 min (14 faces) on 16 vCPUs (AMD EPYC), summing to 21 min.", "r²SCAN single point, 12 runs: from 22 s (48 atoms, 8 k-points, cell with vacuum) to 6.3 min (88 atoms, 55 k-points, cell with vacuum) on 16 vCPUs, summing to 18 min.", "r²SCAN single point, 3 runs: from 12 s (8 atoms, 120 k-points) to 40 s (40 atoms, 6 k-points, cell with vacuum) on 4 vCPUs (Intel Xeon), summing to 78 s.", "r²SCAN relaxation in a fixed cell, 3 runs (cell with vacuum): from 1.8 min (40 atoms, 12 k-points, 6 steps) to 3.0 min (48 atoms, 8 k-points, 6 steps) on 4 vCPUs (Intel Xeon), summing to 7.3 min.", "r²SCAN single point, 6 runs: from 7 s (8 atoms, 150 k-points) to 4.0 min (48 atoms, 24 k-points, cell with vacuum) on 4 vCPUs (Intel Xeon), summing to 6.7 min.", "r²SCAN relaxation in a fixed cell, 3 runs (cell with vacuum): from 58 s (64 atoms, 12 k-points, 6 steps) to 3.3 min (80 atoms, 15 k-points, 7 steps) on 16 vCPUs (Intel Xeon), summing to 6.3 min.", "r²SCAN single point with band energies, 3 runs (cell with vacuum): from 76 s (64 atoms, 15 k-points, bands at 22 k-points) to 3.1 min (80 atoms, 24 k-points, bands at 29 k-points) on 16 vCPUs (Intel Xeon), summing to 5.9 min.", "r²SCAN single point with band energies, 2 runs (8 atoms, bands at 1 k-point): 7 s (75 k-points) and 10 s (6×6×6 k-mesh) on 4 vCPUs (Intel Xeon).", "HSE06 single point with band energies (8 atoms, 6×6×6 k-mesh, bands at 1 k-point): 17 s on 16 vCPUs (AMD EPYC).", "HSE06 single point, 3 runs (cell with vacuum): from 62 s (40 atoms, 6 k-points) to 3.4 min (48 atoms, 8 k-points) on 16 vCPUs (Intel Xeon), summing to 7.4 min.", "Together these used 17 vCPU-hours.", "These runs were for 4 cuts of its faces together."]}}